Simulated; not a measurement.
{"formula": "CsRbK2H4", "space_group": "I4/mmm", "property": "effective masses", "method": {"name": "r²SCAN+rVV10 without spin–orbit coupling or phonons, as the bare bands' conductivity masses, averaged over each edge's carriers at 300 K", "program": "The DFT code and BoltzTraP2 26.3.1", "known_error": "In our tests against HSE06 with spin–orbit coupling, r²SCAN's mean masses were 8% off for the electrons of 12 semiconductors and 13% off for the holes of nine, which were mostly too light."}, "notes": ["A carrier's mass is the harmonic mean over directions.", "The distance to the next band is the least at one k-point, among the states within 0.1 eV of the edge.", "Coordinates of k are in the reciprocal axes of the conventional cell.", "The remaining notes are on the crystal's structure and ground state.", "The gap in r²SCAN+rVV10 is typically 20 to 30% too narrow, by our tests."], "values": {"electron_mass_mₑ": 0.54, "electron_masses_by_direction_mₑ": {"in the ab plane": 0.55, "along c": 0.52}, "electron_density_of_states_mass_mₑ": 0.87, "effective_density_of_conduction_states_at_300_K_per_cm3": 2e+19, "conduction_bottom_at": "zone-boundary point k = (0.5, 0.5, 0)", "distance_to_the_next_conduction_band_eV": 0.59, "hole_mass_mₑ": 0.99, "hole_masses_by_direction_mₑ": {"in the ab plane": 0.79, "along c": 2.0}, "hole_density_of_states_mass_mₑ": 1.6, "effective_density_of_valence_states_at_300_K_per_cm3": 4.9e+19, "valence_top_at": "zone-boundary point k = (0.5, 0.5, 0)", "distance_to_the_next_valence_band_eV": 0.07}, "structure": {"cell": {"a": 5.927, "c": 11.826}, "sites": [["Cs", "2a", 0, 0, 0], ["Rb", "2b", 0, 0, 0.5], ["K", "4d", 0, 0.5, 0.25], ["H", "4c", 0, 0.5, 0], ["H", "4e", 0, 0, 0.2589]], "relaxed_in": "r²SCAN+rVV10", "starting_structure": "a calculated one from the Alexandria database"}, "ground_state": {"method": "r²SCAN+rVV10", "program": "dft", "energy_above_hull_meV_per_atom": 31, "magnetic_order": "none"}, "run_times": {"this_property": ["r²SCAN+rVV10 single point with band energies, 2 runs (8 atoms, 75 k-points): 7 s (bands at 30 k-points) and 9 s (bands at 54 k-points) on 4 vCPUs (Intel Xeon).", "r²SCAN+rVV10 single point with band energies, 4 runs (8 atoms, 75 k-points): from 4 s (bands at 142 k-points) to 10 s (bands at 320 k-points) on 16 vCPUs (Intel Xeon), summing to 30 s.", "BoltzTraP2, band interpolation and Boltzmann transport (8 atoms, 5 bands, 318 irreducible k-points): 7 s on 4 vCPUs (AMD EPYC).", "Together these used 9.5 vCPU-minutes."]}}